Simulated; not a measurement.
{"formula": "Ca2CdAs2", "space_group": "Cmc2_1", "property": "orbital make-up of the electronic states", "method": {"name": "r²SCAN+rVV10, with Löwdin's projections of the states", "program": "our DFT code", "known_error": "In our tests on 61 crystals, our DFT code and VASP agreed within 0.05 eV on a centre and 1 point on a share nine times in ten, but another choice of orbitals often changes a share by 10 to 60% of itself, and typically moves a centre by 0.1 eV, or by 0.3 for an early metal's d and 0.7 for a metal's p."}, "notes": ["Our DFT code projects the states on free atoms' orbitals, made orthogonal by Löwdin's method, and our own script averages over energy, so counts and shares are approximate.", "A shell's centre is the mean energy of the middle 80% of its filled states, over all its element's atoms, and its marks are the means around their 10% and 90% points. Its count includes its share of the bonds, so a formally empty shell has one too.", "In our tests against measurement (in arXiv:1505.05245 and arXiv:2007.11150), r²SCAN put the d states of Zn and Cd 1.6 to 3.2 eV too high.", "Energies are from the valence-band top, and states are counted down to −17 eV. A shell may have gaps between its marks, so its centre is a mean and needn't be a level. Weight in a distant band can pull a mark far out, and the centre too.", "The shares of the highest filled and the lowest empty state are means over any states that are degenerate with them. Those within 0.3 eV can differ, since a flatter band nearby can outweigh that state.", "The rest of the states lies in shells that aren't named, such as most elements' outer s, or in no orbital, as between the atoms. At the lowest empty state it is so large that the named shells are a poor description. Most metals' empty p shells aren't projected on, so their neighbours' counts and shares take in part of that weight.", "The empty d shell of Ca is projected on for the shares, and not for the counts.", "The d shell of Ca is wide enough to take in part of the neighbours' states, so its weight in the filled states can be too high.", "The remaining notes are on the crystal's structure and ground state.", "The gap in r²SCAN+rVV10 is typically 20 to 30% too narrow, by our tests."], "structure": {"cell": {"a": 4.298, "b": 16.37, "c": 7.125}, "sites": [["Ca", "4a", 0, 0.0327, 0], ["Ca", "4a", 0, 0.2001, 0.3433], ["Cd", "4a", 0, 0.4015, 0.1643], ["As", "4a", 0, 0.1807, 0.7708], ["As", "4a", 0, 0.4356, 0.7879]], "relaxed_in": "r²SCAN+rVV10", "starting_structure": "a measured one from the Crystallography Open Database"}, "values": {"filled_shells": {"Cd 4d": {"electrons_per_atom": 10.0, "centre_eV": -8.75, "lower_mark_eV": -9.4, "upper_mark_eV": -8.3}, "As 4s": {"electrons_per_atom": 1.8, "centre_eV": -10.19, "lower_mark_eV": -10.8, "upper_mark_eV": -7.0}, "As 4p": {"electrons_per_atom": 4.8, "centre_eV": -1.84, "lower_mark_eV": -3.9, "upper_mark_eV": -0.7}}, "shares_within_0.3_eV_of_the_valence_band_top_percent": {"As 4p": 83, "Ca 3d": 13, "Cd 4d": 2, "the rest": 2}, "shares_within_0.3_eV_of_the_conduction_band_bottom_percent": {"Ca 3d": 60, "As 4p": 8, "As 4s": 5, "Cd 4d": 1, "the rest": 26}, "shares_of_the_highest_filled_state_percent": {"As 4p": 88, "Ca 3d": 7, "Cd 4d": 3, "the rest": 1}, "shares_of_the_lowest_empty_state_percent": {"As 4s": 26, "Ca 3d": 20, "As 4p": 11, "the rest": 43}}, "ground_state": {"method": "r²SCAN+rVV10", "program": "our DFT code", "energy_above_hull_meV_per_atom": 0, "magnetic_order": "none"}, "run_times": {"this_property": ["Our DFT code, r²SCAN+rVV10 single point with density of states, 2 runs (10 atoms, 144 k-points, 1,352-point k-mesh for the density of states): 46 to 56 s each on 16 vCPUs (AMD EPYC).", "Of these, the runs added for the analysis of the shells (methods run: r²SCAN+rVV10) used 12 vCPU-minutes.", "Of these, the runs added for the analysis of the band edges (methods run: r²SCAN+rVV10) used 15 vCPU-minutes.", "A calculation may also rest on runs that weren't added for it."]}}